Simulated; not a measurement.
{"formula": "AgMg2InSe4", "space_group": "I-42m", "property": "point defect", "of": {"defect": "interstitial H"}, "method": {"name": "r²SCAN+rVV10 supercell at one k-point, searched from several starting structures in PBEsol, corrected for its size, and set against HSE06's band edges", "program": "VASP 6.6.1, with our DFT code for the band edges and the permittivity, and pydefect 0.10.1 for the correction", "known_error": "Hydrogen's levels were 0.07 eV from measured ones on average in eight semiconductors; formation energies were 0.5 eV off for Schottky and Frenkel pairs, nearly all in halides, and a like calculation of neutral oxygen vacancies was 0.8 eV off."}, "notes": ["Charges from +1 to −1 were calculated, in a supercell of 48 atoms whose images lie 11.2 Å apart. There, at one mean-value k-point, away from Γ, VASP relaxed eleven defect structures with PBEsol, and then, with r²SCAN+rVV10, the best at each charge that the defect held. A relaxation stops, often at its first step in the second functional, once it is predicted to gain under 4 meV more in the first or 8 meV in the second, and that gain is counted. One that runs out of steps may have up to 50 meV left. The size correction (after Kumagai and Oba) uses a static permittivity of 8.0 to 8.3 by axis.", "H₂ is taken as no richer than at 1000 K and 1 bar, and all else is at 0 K.", "Only its likeliest places were calculated, so a lower one may have been missed. Only the nearest neighbours are listed, so longer bonds may be left out.", "The remaining notes are on the crystal's structure and ground state.", "r²SCAN+rVV10 puts Cu's and Ag's filled d levels too high, so such a compound's gap is typically 0.6 to 1.1 eV too narrow, and can close."], "values": {"host_band_gap_eV": 2.21, "stable_charges": [1, -1], "transition_levels": [{"charges": "+1/-1", "above_valence_band_eV": 1.6, "below_conduction_band_eV": 0.61}], "formation_energy_with_fermi_level_at_valence_band_top_eV": {"+1": 0.34, "0": 2.31, "-1": 3.54}, "formation_energy_with_fermi_level_in_mid_gap_eV": 1.44, "growth_for_these_energies": {"favours_the_defect": "most", "chemical_potentials_from_elements_at_0_K_eV": {"H": -0.71}, "in_equilibrium_with": ["H₂ gas at 1000 K and 1 bar"]}, "capture_of_a_carrier": {"charge_before": -1, "captures": "hole", "zero_phonon_line_eV": 1.23, "relaxation_energy_eV": 0.74, "mean_phonon_energy_meV": 8, "huang_rhys_factor": 87.8, "classical_barrier_to_nonradiative_capture_eV": 0.08, "emission_peak_if_radiative_eV": 0.49, "emission_width_at_300_K_eV": 0.46}}, "structure": {"cell": {"a": 6.051, "c": 11.708}, "sites": [["Ag", "2a", 0, 0, 0], ["Mg", "4d", 0, 0.5, 0.25], ["In", "2b", 0, 0, 0.5], ["Se", "8i", 0.2457, 0.2457, 0.371]], "relaxed_in": "r²SCAN+rVV10", "starting_structure": "a calculated one from the Alexandria database"}, "ground_state": {"method": "r²SCAN+rVV10", "program": "our DFT code", "energy_above_hull_meV_per_atom": 17, "magnetic_order": "none"}, "notes_on_the_results": {"notes": ["Aligned by the mean electrostatic potential, HSE06's valence-band top lies 0.37 eV below r²SCAN+rVV10's, and its conduction-band bottom 0.17 eV above r²SCAN+rVV10's, whose gap is 1.67 eV with the supercell's settings. Unless it is said below, a deep level stays put while those edges move, so its depth changes by that edge's shift.", "The level (+1/−1) takes more than one electron at once (negative U), and there the charge 0 lies 0.37 eV higher.", "At a charge of +1, it has 1 Se at 1.54 Å. At a charge of −1, it has 1 In at 2.04 Å and 2 Mg at 2.09 to 2.12 Å.", "At a charge of −1 the defect can capture a hole from the valence-band top, which frees 1.23 eV. The atoms then move, by 10.6 amu^½ Å in mass-weighted distance, and give 0.74 eV to phonons, so the emission peaks at 0.49 eV. Of that relaxation, 0.07 eV is the correction for the cell's size, mostly for the ions' polarisation beyond it. The motion and its forces are only those within the cell. By the forces that set off that motion, the phonons' mean energy is 8 meV, and so the Huang–Rhys factor is 88. That makes the band 0.19 eV wide at half its height in the cold, and 0.46 eV at 300 K. The two states' parabolas cross 0.08 eV up, which is the classical barrier to capture without light. Any error in HSE06's gap passes into these energies. This capture is at the level (0/−1), 1.23 eV above the valence-band top and 0.98 eV below the conduction-band bottom. That isn't among the levels above, since the state at a charge of 0 misses being stable by 0.37 eV where it comes nearest. In that state, with one unpaired electron and 54% of the atoms' spin on one Ag and one H, it has 1 Ag at 1.77 Å. Stiff modes rule the phonons' mean energy, so the Huang–Rhys factor is a lower bound. In our tests in GaN, this method's emission peaks were 0.15 to 0.9 eV too low."]}, "run_times": {"this_property": ["Our DFT code, r²SCAN single point, 2 runs (8 atoms): 8 s (75 k-points) and 13 s (200 k-points) on 4 vCPUs (AMD EPYC).", "Our DFT code, r²SCAN single point with band energies, 3 runs (8 atoms): from 8 s (75 k-points, bands at 3 k-points) to 15 s (75 k-points, bands at 49 k-points) on 4 vCPUs (AMD EPYC), summing to 34 s.", "Our DFT code, HSE06 single point (8 atoms, 75 k-points): 34 s on 16 vCPUs (AMD EPYC).", "Our DFT code, r²SCAN DFPT Γ-point phonons, permittivity and Born charges with their ground state (8 atoms, 75 k-points, further k-points of its own for the field's response): 42 s on 16 vCPUs (AMD EPYC).", "pydefect, finite-size charge corrections, 15 runs: 2 to 3 s each on 4 vCPUs (AMD EPYC), summing to 37 s.", "Its runs, timed or not, include those on the perfect crystal, and any on an element, but not those behind its hull of competing phases."]}}